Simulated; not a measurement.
{"material": "monolayer WSSe (Se side down) on Pt(110)", "family": "contacts to monolayer semiconductors", "design": {"channel": "Se-down-WSSe", "contact": "Pt", "face": "(110)"}, "system": "monolayer WSSe (Se side down) on Pt(110)", "channel": "WSSe (Se side down)", "contact": "Pt", "contact_structure": "fcc", "contact_face": "(110)", "method": "One unstrained sheet on a slab of the contact, relaxed in r²SCAN+rVV10 by our DFT code, with 0.1 eV of Gaussian smearing, from a structure that the learned potential PET-MAD had chosen and relaxed. The Fermi level and the electrostatic potential are from r²SCAN+rVV10 single points in our DFT code. The work of separation is from r²SCAN+rVV10 single points on the whole and its two parts, in our DFT code. The free sheet's HSE06 band edges, from our DFT code, with corrections for spin–orbit coupling and the k-mesh from r²SCAN+rVV10 in VASP 6.6.1 (our patched build), are placed by the electrostatic potential at the sheet's innermost atoms. The values are the cells' weighted mean. The sheet can shift the work function even of this contact's underside, so that is taken from a single point on each bare slab, with the contact's atoms left in place, in r²SCAN+rVV10 in our DFT code. The change in the vacuum level is counted from that bare underside too, so it includes any change that the sheet makes by moving the contact's top atoms.", "check_against_measurements": {"summary": "Against published spectra of 18 monolayers on clean conductors (such as those of Bruix et al.), hole barriers were 0.20 eV off (root mean square, and 0.64 at worst), and the change from one channel to another 0.13 eV off, while three monolayer transistors' electron barriers (Xing et al. and Liu et al.) were 0.16 to 0.63 eV under the calculated ones. The change from one contact to another is much less sure: in those spectra it was 0.23 eV off, no better than predicting no change (0.20), and in devices, mostly of thicker flakes that were calculated as one sheet, it was 0.34 eV off against 0.42, a gain that rests on one laboratory's series, with only 5 of 14 large calculated changes measured at half their size or more. One more measured contact gave no result, as its relaxation didn't settle. A later comparison, with one spectrum each of MoSSe, WSSe, PtTe₂, phosphorene, arsenene and PbI₂ (such as that of Sakano et al.), was worse: their hole barriers were 0.38 eV off (0.73 for phosphorene), and a change of channel 0.41 eV, against 0.73 for predicting none. Beyond those, only the dichalcogenides of Mo and W, PtSe₂, InSe and GaSe were compared. The other properties, the metallic compounds and most of the other contacts weren't.", "properties": {"electron barrier": {"bar": "missed, with an error of 0.23 eV in a change of contact in spectra, against 0.20 for predicting no change, though it met the bar in devices and, over all the spectra, for a change of channel", "least_change_taken_as_resolved": "0.45 eV"}, "hole barrier": {"bar": "missed, with an error of 0.23 eV in a change of contact in spectra, against 0.20 for predicting no change, though it met the bar in devices and, over all the spectra, for a change of channel", "least_change_taken_as_resolved": "0.45 eV"}}, "failed": {"a barrier's change between two contacts, against spectra": "an error in a change of 0.23 eV, against a bar of 0.40 and 0.20 for predicting no change, though it beat that against devices"}}, "limits": "This is an ideal, clean and static contact to an undoped sheet, unlike a metal that is evaporated straight onto one. The free sheet's edges are moved rigidly, which leaves out the contact's screening of the gap and the mixing of their states. Barriers read from transistors can be far lower. Only pure Fe, Co and Ni have spin, and no charge density wave is looked for, though a contact's free top layer can relax into one. A thin slab's work function and the change in its vacuum level swing with its thickness, and the sheet can settle differently on each slab. Here the two slabs' changes are 0.19 eV apart (3.5% of the work function).", "notes": ["its edges are moved with the potential at its middle, so once carriers enter a band that lies on one side, the barriers can be off by about 0.3 eV"], "caution": "Some of these results are doubtful; see the notes after them.", "definitions": "The electron barrier is the sheet's conduction edge less the Fermi level, and the hole barrier the Fermi level less its valence edge. The spacing is between the two facing planes of atoms. The work of separation parts the two without letting either relax.", "free_sheet": {"structure": "Janus 2H", "lattice_A": [3.233, 3.233], "ionisation_energy_eV": 5.216, "electron_affinity_eV": 3.286}, "values": {"electron_barrier_eV": 1.232, "hole_barrier_eV": 0.698, "work_function_of_slab_underside_eV": 5.405, "vacuum_level_change_on_adding_sheet_eV": -0.202, "rigid_work_of_separation_J_per_m2": 1.286, "spacing_between_outer_planes_A": 2.346}, "cells": [{"contact_thickness": "6 planes", "contact_strains": [0.0088, -0.0115], "area_A2": 108.62, "weight": 0.5, "values": {"electron_barrier_eV": 1.222, "hole_barrier_eV": 0.708, "work_function_of_slab_underside_eV": 5.484, "vacuum_level_change_on_adding_sheet_eV": -0.297, "rigid_work_of_separation_J_per_m2": 1.33, "spacing_between_outer_planes_A": 2.322}, "largest_force_eV_per_A": 0.021, "structure_from_learned_potential": {"cell_A": [[-9.699, 0.0, 0.0], [3.233, -11.199, 0.0], [0.0, 0.0, 26.528]], "symbols": ["W", "S", "Se", "W", "S", "Se", "W", "S", "Se", "W", "S", "Se", "W", "S", "Se", "W", "S", "Se", "W", "S", "Se", "W", "S", "Se", "W", "S", "Se", "W", "S", "Se", "W", "S", "Se", "W", "S", "Se", "Pt", "Pt", "Pt", "Pt", "Pt", "Pt", "Pt", "Pt", "Pt", "Pt", "Pt", "Pt", "Pt", "Pt", "Pt", "Pt", "Pt", "Pt", "Pt", "Pt", "Pt", "Pt", "Pt", "Pt", "Pt", "Pt", "Pt", "Pt", "Pt", "Pt", "Pt", "Pt", "Pt", "Pt", "Pt", "Pt", "Pt", "Pt", "Pt", "Pt", "Pt", "Pt", "Pt", "Pt", "Pt", "Pt", "Pt", "Pt", "Pt", "Pt", "Pt", "Pt", "Pt", "Pt", "Pt", "Pt", "Pt", "Pt", "Pt", "Pt"], "positions_A": [[-13.764, -8.575, 17.972], [-13.736, -6.708, 19.497], [-13.806, -6.717, 16.26], [-15.378, -5.779, 17.988], [-15.348, -3.89, 19.483], [-15.425, -3.957, 16.244], [-16.995, -2.989, 17.966], [-16.974, -1.11, 19.477], [-17.031, -1.169, 16.225], [-10.522, -8.586, 17.91], [-10.541, -6.736, 19.471], [-10.476, -6.715, 16.236], [-12.136, -5.798, 17.916], [-12.15, -3.911, 19.427], [-12.095, -3.938, 16.202], [-13.763, -2.989, 17.883], [-13.756, -1.122, 19.403], [-13.739, -1.101, 16.136], [-15.386, -0.194, 17.897], [-15.359, 1.658, 19.451], [-15.414, 1.712, 16.221], [-7.286, -8.587, 17.986], [-7.293, -6.718, 19.528], [-7.286, -6.72, 16.304], [-8.905, -5.787, 17.982], [-8.928, -3.902, 19.494], [-8.9, -3.928, 16.263], [-10.52, -2.972, 17.918], [-10.551, -1.111, 19.451], [-10.499, -1.079, 16.197], [-12.14, -0.177, 17.88], [-12.164, 1.659, 19.459], [-12.1, 1.723, 16.22], [-8.905, -0.192, 17.954], [-8.9, 1.668, 19.511], [-8.908, 1.685, 16.283], [-8.034, -2.172, 13.931], [-4.789, -0.03, 13.862], [-6.403, -4.446, 13.909], [-3.232, -2.2, 13.864], [-0.071, -0.046, 13.916], [-4.772, -6.751, 13.889], [-1.693, -4.428, 13.861], [-3.15, -9.022, 13.872], [-0.095, -6.696, 13.87], [1.525, -8.992, 13.887], [-0.78, -2.247, 12.557], [-4.054, -11.197, 12.562], [0.835, -4.461, 12.618], [-5.662, -2.232, 12.54], [-2.411, -0.009, 12.514], [-7.273, -6.718, 12.62], [-4.053, -4.472, 12.539], [-5.678, -8.978, 12.616], [-2.435, -6.719, 12.534], [-0.809, -8.964, 12.522], [-3.233, -2.24, 11.169], [0.0, 0.0, 11.169], [-1.616, -4.48, 11.169], [-8.082, -2.24, 11.169], [-4.85, 0.0, 11.169], [0.0, -6.72, 11.169], [-6.466, -4.48, 11.169], [1.616, -8.96, 11.169], [-4.85, -6.72, 11.169], [-3.233, -8.96, 11.169], [-5.658, -2.24, 9.702], [-2.425, 0.0, 9.702], [-4.041, -4.48, 9.702], [-0.808, -2.24, 9.702], [-7.274, 0.0, 9.702], [-2.425, -6.72, 9.702], [0.808, -4.48, 9.702], [-0.808, -8.96, 9.702], [-7.274, -6.72, 9.702], [-5.658, -8.96, 9.702], [-8.082, -2.24, 8.215], [-1.616, -11.199, 8.215], [-6.466, -4.48, 8.215], [-3.233, -2.24, 8.215], [0.0, 0.0, 8.215], [-4.85, -6.72, 8.215], [-1.616, -4.48, 8.215], [-3.233, -8.96, 8.215], [0.0, -6.72, 8.215], [1.616, -8.96, 8.215], [-0.808, -2.24, 7.0], [-7.274, 0.0, 7.0], [0.808, -4.48, 7.0], [-5.658, -2.24, 7.0], [-2.425, 0.0, 7.0], [-7.274, -6.72, 7.0], [-4.041, -4.48, 7.0], [-5.658, -8.96, 7.0], [-2.425, -6.72, 7.0], [-0.808, -8.96, 7.0]]}, "structure_after_dft": {"cell_A": [[-9.699, 0.0, 0.0], [3.233, -11.199, 0.0], [0.0, 0.0, 26.528]], "symbols": ["W", "S", "Se", "W", "S", "Se", "W", "S", "Se", "W", "S", "Se", "W", "S", "Se", "W", "S", "Se", "W", "S", "Se", "W", "S", "Se", "W", "S", "Se", "W", "S", "Se", "W", "S", "Se", "W", "S", "Se", "Pt", "Pt", "Pt", "Pt", "Pt", "Pt", "Pt", "Pt", "Pt", "Pt", "Pt", "Pt", "Pt", "Pt", "Pt", "Pt", "Pt", "Pt", "Pt", "Pt", "Pt", "Pt", "Pt", "Pt", "Pt", "Pt", "Pt", "Pt", "Pt", "Pt", "Pt", "Pt", "Pt", "Pt", "Pt", "Pt", "Pt", "Pt", "Pt", "Pt", "Pt", "Pt", "Pt", "Pt", "Pt", "Pt", "Pt", "Pt", "Pt", "Pt", "Pt", "Pt", "Pt", "Pt", "Pt", "Pt", "Pt", "Pt", "Pt", "Pt"], "positions_A": [[-13.773, -8.579, 17.931], [-13.729, -6.706, 19.443], [-13.82, -6.716, 16.217], [-15.384, -5.783, 17.952], [-15.337, -3.887, 19.43], [-15.428, -3.966, 16.2], [-16.994, -2.99, 17.927], [-16.966, -1.11, 19.427], [-17.023, -1.172, 16.178], [-10.515, -8.587, 17.863], [-10.531, -6.74, 19.416], [-10.452, -6.718, 16.19], [-12.124, -5.797, 17.872], [-12.14, -3.919, 19.377], [-12.073, -3.954, 16.151], [-13.746, -2.994, 17.836], [-13.748, -1.129, 19.348], [-13.741, -1.111, 16.081], [-15.38, -0.195, 17.853], [-15.355, 1.658, 19.397], [-15.426, 1.719, 16.176], [-7.272, -8.584, 17.943], [-7.291, -6.723, 19.493], [-7.274, -6.715, 16.254], [-8.889, -5.784, 17.941], [-8.922, -3.904, 19.457], [-8.882, -3.921, 16.213], [-10.505, -2.981, 17.878], [-10.545, -1.114, 19.399], [-10.483, -1.081, 16.149], [-12.132, -0.184, 17.829], [-12.158, 1.653, 19.401], [-12.083, 1.726, 16.175], [-8.898, -0.188, 17.91], [-8.898, 1.664, 19.472], [-8.903, 1.684, 16.229], [-8.057, -2.206, 13.917], [-4.806, -0.028, 13.845], [-6.425, -4.462, 13.887], [-3.245, -2.201, 13.84], [-0.051, -0.018, 13.901], [-4.796, -6.746, 13.859], [-1.686, -4.429, 13.827], [-3.17, -9.012, 13.846], [-0.083, -6.693, 13.836], [1.541, -8.972, 13.865], [-0.791, -2.227, 12.561], [-4.06, -11.202, 12.568], [0.824, -4.453, 12.613], [-5.673, -2.23, 12.544], [-2.414, -0.003, 12.522], [-7.281, -6.718, 12.616], [-4.058, -4.469, 12.545], [-5.681, -8.979, 12.614], [-2.436, -6.725, 12.541], [-0.808, -8.973, 12.534], [-3.233, -2.24, 11.142], [0.0, 0.0, 11.142], [-1.616, -4.48, 11.142], [-8.082, -2.24, 11.142], [-4.85, 0.0, 11.142], [0.0, -6.72, 11.142], [-6.466, -4.48, 11.142], [1.616, -8.96, 11.142], [-4.85, -6.72, 11.142], [-3.233, -8.96, 11.142], [-5.658, -2.24, 9.766], [-2.425, 0.0, 9.766], [-4.041, -4.48, 9.766], [-0.808, -2.24, 9.766], [-7.274, 0.0, 9.766], [-2.425, -6.72, 9.766], [0.808, -4.48, 9.766], [-0.808, -8.96, 9.766], [-7.274, -6.72, 9.766], [-5.658, -8.96, 9.766], [-8.082, -2.24, 8.262], [-1.616, -11.199, 8.262], [-6.466, -4.48, 8.262], [-3.233, -2.24, 8.262], [0.0, 0.0, 8.262], [-4.85, -6.72, 8.262], [-1.616, -4.48, 8.262], [-3.233, -8.96, 8.262], [0.0, -6.72, 8.262], [1.616, -8.96, 8.262], [-0.808, -2.24, 7.086], [-7.274, 0.0, 7.086], [0.808, -4.48, 7.086], [-5.658, -2.24, 7.086], [-2.425, 0.0, 7.086], [-7.274, -6.72, 7.086], [-4.041, -4.48, 7.086], [-5.658, -8.96, 7.086], [-2.425, -6.72, 7.086], [-0.808, -8.96, 7.086]]}}, {"contact_thickness": "7 planes", "contact_strains": [0.0088, -0.0115], "area_A2": 108.62, "weight": 0.5, "values": {"electron_barrier_eV": 1.241, "hole_barrier_eV": 0.689, "work_function_of_slab_underside_eV": 5.326, "vacuum_level_change_on_adding_sheet_eV": -0.107, "rigid_work_of_separation_J_per_m2": 1.242, "spacing_between_outer_planes_A": 2.371}, "largest_force_eV_per_A": 0.015, "structure_from_learned_potential": {"cell_A": [[-9.699, 0.0, 0.0], [3.233, -11.199, 0.0], [0.0, 0.0, 27.93]], "symbols": ["W", "S", "Se", "W", "S", "Se", "W", "S", "Se", "W", "S", "Se", "W", "S", "Se", "W", "S", "Se", "W", "S", "Se", "W", "S", "Se", "W", "S", "Se", "W", "S", "Se", "W", "S", "Se", "W", "S", "Se", "Pt", "Pt", "Pt", "Pt", "Pt", "Pt", "Pt", "Pt", "Pt", "Pt", "Pt", "Pt", "Pt", "Pt", "Pt", "Pt", "Pt", "Pt", "Pt", "Pt", "Pt", "Pt", "Pt", "Pt", "Pt", "Pt", "Pt", "Pt", "Pt", "Pt", "Pt", "Pt", "Pt", "Pt", "Pt", "Pt", "Pt", "Pt", "Pt", "Pt", "Pt", "Pt", "Pt", "Pt", "Pt", "Pt", "Pt", "Pt", "Pt", "Pt", "Pt", "Pt", "Pt", "Pt", "Pt", "Pt", "Pt", "Pt", "Pt", "Pt", "Pt", "Pt", "Pt", "Pt", "Pt", "Pt", "Pt", "Pt", "Pt", "Pt"], "positions_A": [[-12.139, -8.589, 19.389], [-12.145, -6.72, 20.93], [-12.138, -6.722, 17.706], [-13.758, -5.789, 19.384], [-13.779, -3.904, 20.898], [-13.753, -3.928, 17.668], [-15.374, -2.975, 19.325], [-15.403, -1.113, 20.86], [-15.354, -1.084, 17.606], [-8.916, -8.576, 19.375], [-8.889, -6.709, 20.9], [-8.957, -6.718, 17.662], [-10.53, -5.78, 19.391], [-10.503, -3.894, 20.888], [-10.575, -3.956, 17.647], [-12.147, -2.989, 19.37], [-12.127, -1.112, 20.883], [-12.181, -1.165, 17.632], [-13.758, -0.193, 19.36], [-13.752, 1.667, 20.915], [-13.76, 1.682, 17.688], [-5.676, -8.588, 19.315], [-5.694, -6.736, 20.875], [-5.631, -6.718, 17.639], [-7.289, -5.799, 19.322], [-7.303, -3.914, 20.834], [-7.251, -3.938, 17.608], [-8.916, -2.991, 19.291], [-8.909, -1.124, 20.812], [-8.896, -1.104, 17.55], [-10.538, -0.194, 19.306], [-10.513, 1.66, 20.857], [-10.565, 1.71, 17.626], [-7.294, -0.179, 19.289], [-7.317, 1.659, 20.865], [-7.256, 1.717, 17.624], [-8.086, -2.207, 15.24], [-4.901, -0.03, 15.298], [-6.534, -4.432, 15.244], [-3.203, -2.19, 15.316], [0.053, -0.028, 15.24], [-4.93, -6.695, 15.257], [-1.569, -4.455, 15.299], [-3.306, -8.983, 15.275], [0.066, -6.75, 15.277], [1.691, -9.016, 15.256], [-0.819, -2.236, 13.971], [-4.024, -11.205, 13.948], [0.792, -4.474, 13.968], [-5.631, -2.242, 13.987], [-2.438, -0.002, 13.993], [-7.284, -6.719, 13.963], [-4.018, -4.46, 14.037], [-5.654, -8.963, 13.953], [-2.423, -6.717, 14.039], [-0.825, -8.976, 14.035], [-3.233, -2.24, 12.544], [0.0, 0.0, 12.544], [-1.616, -4.48, 12.544], [-8.082, -2.24, 12.544], [-4.85, 0.0, 12.544], [0.0, -6.72, 12.544], [-6.466, -4.48, 12.544], [1.616, -8.96, 12.544], [-4.85, -6.72, 12.544], [-3.233, -8.96, 12.544], [-5.658, -2.24, 11.118], [-2.425, 0.0, 11.118], [-4.041, -4.48, 11.118], [-0.808, -2.24, 11.118], [-7.274, 0.0, 11.118], [-2.425, -6.72, 11.118], [0.808, -4.48, 11.118], [-0.808, -8.96, 11.118], [-7.274, -6.72, 11.118], [-5.658, -8.96, 11.118], [-8.082, -2.24, 9.718], [-1.616, -11.199, 9.718], [-6.466, -4.48, 9.718], [-3.233, -2.24, 9.718], [0.0, 0.0, 9.718], [-4.85, -6.72, 9.718], [-1.616, -4.48, 9.718], [-3.233, -8.96, 9.718], [0.0, -6.72, 9.718], [1.616, -8.96, 9.718], [-0.808, -2.24, 8.194], [-7.274, 0.0, 8.194], [0.808, -4.48, 8.194], [-5.658, -2.24, 8.194], [-2.425, 0.0, 8.194], [-7.274, -6.72, 8.194], [-4.041, -4.48, 8.194], [-5.658, -8.96, 8.194], [-2.425, -6.72, 8.194], [-0.808, -8.96, 8.194], [-3.233, -2.24, 7.0], [0.0, 0.0, 7.0], [-1.616, -4.48, 7.0], [-8.082, -2.24, 7.0], [-4.85, 0.0, 7.0], [0.0, -6.72, 7.0], [-6.466, -4.48, 7.0], [1.616, -8.96, 7.0], [-4.85, -6.72, 7.0], [-3.233, -8.96, 7.0]]}, "structure_after_dft": {"cell_A": [[-9.699, 0.0, 0.0], [3.233, -11.199, 0.0], [0.0, 0.0, 27.93]], "symbols": ["W", "S", "Se", "W", "S", "Se", "W", "S", "Se", "W", "S", "Se", "W", "S", "Se", "W", "S", "Se", "W", "S", "Se", "W", "S", "Se", "W", "S", "Se", "W", "S", "Se", "W", "S", "Se", "W", "S", "Se", "Pt", "Pt", "Pt", "Pt", "Pt", "Pt", "Pt", "Pt", "Pt", "Pt", "Pt", "Pt", "Pt", "Pt", "Pt", "Pt", "Pt", "Pt", "Pt", "Pt", "Pt", "Pt", "Pt", "Pt", "Pt", "Pt", "Pt", "Pt", "Pt", "Pt", "Pt", "Pt", "Pt", "Pt", "Pt", "Pt", "Pt", "Pt", "Pt", "Pt", "Pt", "Pt", "Pt", "Pt", "Pt", "Pt", "Pt", "Pt", "Pt", "Pt", "Pt", "Pt", "Pt", "Pt", "Pt", "Pt", "Pt", "Pt", "Pt", "Pt", "Pt", "Pt", "Pt", "Pt", "Pt", "Pt", "Pt", "Pt", "Pt", "Pt"], "positions_A": [[-12.131, -8.585, 19.352], [-12.147, -6.723, 20.901], [-12.132, -6.715, 17.663], [-13.747, -5.785, 19.351], [-13.776, -3.906, 20.866], [-13.74, -3.923, 17.623], [-15.362, -2.983, 19.292], [-15.398, -1.116, 20.815], [-15.343, -1.088, 17.566], [-8.927, -8.581, 19.342], [-8.886, -6.708, 20.856], [-8.974, -6.718, 17.628], [-10.538, -5.783, 19.362], [-10.496, -3.889, 20.843], [-10.582, -3.964, 17.612], [-12.15, -2.99, 19.336], [-12.123, -1.11, 20.84], [-12.178, -1.166, 17.593], [-13.755, -0.188, 19.322], [-13.755, 1.665, 20.881], [-13.76, 1.684, 17.64], [-5.671, -8.589, 19.278], [-5.687, -6.74, 20.83], [-5.615, -6.72, 17.601], [-7.282, -5.798, 19.286], [-7.296, -3.92, 20.793], [-7.236, -3.954, 17.564], [-8.904, -2.995, 19.251], [-8.904, -1.13, 20.768], [-8.9, -1.114, 17.508], [-10.535, -0.196, 19.268], [-10.512, 1.658, 20.812], [-10.58, 1.717, 17.588], [-7.288, -0.185, 19.249], [-7.313, 1.654, 20.817], [-7.243, 1.721, 17.586], [-8.093, -2.21, 15.192], [-4.901, -0.023, 15.259], [-6.527, -4.437, 15.198], [-3.203, -2.211, 15.278], [0.035, -0.027, 15.196], [-4.93, -6.696, 15.212], [-1.566, -4.463, 15.256], [-3.313, -8.972, 15.235], [0.059, -6.743, 15.23], [1.676, -9.006, 15.214], [-0.824, -2.233, 13.945], [-4.03, -11.202, 13.926], [0.797, -4.473, 13.946], [-5.636, -2.234, 13.959], [-2.448, 0.0, 13.97], [-7.284, -6.724, 13.943], [-4.021, -4.458, 14.008], [-5.66, -8.968, 13.934], [-2.429, -6.719, 14.016], [-0.834, -8.976, 14.011], [-3.233, -2.24, 12.527], [0.0, 0.0, 12.527], [-1.616, -4.48, 12.527], [-8.082, -2.24, 12.527], [-4.85, 0.0, 12.527], [0.0, -6.72, 12.527], [-6.466, -4.48, 12.527], [1.616, -8.96, 12.527], [-4.85, -6.72, 12.527], [-3.233, -8.96, 12.527], [-5.658, -2.24, 11.126], [-2.425, 0.0, 11.126], [-4.041, -4.48, 11.126], [-0.808, -2.24, 11.126], [-7.274, 0.0, 11.126], [-2.425, -6.72, 11.126], [0.808, -4.48, 11.126], [-0.808, -8.96, 11.126], [-7.274, -6.72, 11.126], [-5.658, -8.96, 11.126], [-8.082, -2.24, 9.764], [-1.616, -11.199, 9.764], [-6.466, -4.48, 9.764], [-3.233, -2.24, 9.764], [0.0, 0.0, 9.764], [-4.85, -6.72, 9.764], [-1.616, -4.48, 9.764], [-3.233, -8.96, 9.764], [0.0, -6.72, 9.764], [1.616, -8.96, 9.764], [-0.808, -2.24, 8.26], [-7.274, 0.0, 8.26], [0.808, -4.48, 8.26], [-5.658, -2.24, 8.26], [-2.425, 0.0, 8.26], [-7.274, -6.72, 8.26], [-4.041, -4.48, 8.26], [-5.658, -8.96, 8.26], [-2.425, -6.72, 8.26], [-0.808, -8.96, 8.26], [-3.233, -2.24, 7.075], [0.0, 0.0, 7.075], [-1.616, -4.48, 7.075], [-8.082, -2.24, 7.075], [-4.85, 0.0, 7.075], [0.0, -6.72, 7.075], [-6.466, -4.48, 7.075], [1.616, -8.96, 7.075], [-4.85, -6.72, 7.075], [-3.233, -8.96, 7.075]]}}], "notes_on_the_results": {"notes": ["the sheet is polar, so its ionisation energy and affinity are those of the side that faces the contact; on the free sheet's far side the vacuum level differs from that side's by +0.71 eV, in r²SCAN+rVV10", "the sheet is chemically bound, by over 1 J/m², so mixed states may lie in its gap, and the barriers only say where the free sheet's edges would lie"]}, "run_times": ["starting structure from the learned potential PET-MAD, 2 runs (96 to 106 atoms): 76 to 113 s each on 16 vCPUs (AMD EPYC, Intel Xeon).", "r²SCAN+rVV10 relaxation in our DFT code, 2 runs (96 to 106 atoms): 246 to 783 s each on 60 vCPUs (AMD EPYC).", "r²SCAN+rVV10 single point in our DFT code, 2 runs (96 to 106 atoms): 186 to 303 s each on 60 vCPUs (AMD EPYC).", "r²SCAN+rVV10 single points on the whole and its two parts in our DFT code, 2 runs (96 to 106 atoms): 159 to 251 s each on 60 vCPUs (AMD EPYC).", "single point in r²SCAN+rVV10, in our DFT code, 2 runs (60 to 70 atoms): 157 to 189 s each on 16 vCPUs (AMD EPYC)."]}